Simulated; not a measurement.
{"formula": "Mn2Ru", "space_group": "P6_3/mmc", "property": "electric field gradients and quadrupole couplings", "method": {"name": "r²SCAN", "program": "dft", "known_error": "In our tests on 74 crystals, none a known magnet or with a U, 83 quadrupole couplings lay typically 10% from the measured ones, but small ones can be far off, and in four salts with nearly degenerate d orbitals Fe's Mössbauer splittings were mostly 1.6 to 3 times too large."}, "notes": ["The gradients are for atoms at rest. Vzz is the tensor's principal value of largest size. A coupling is the size of eQVzz/h, for the isotope's tabulated quadrupole moment Q (Stone, IAEA, INDC(NDS)-0833, 2021). A site's number counts its element's sites in the structure's order.", "The remaining notes are on the crystal's structure and ground state.", "A non-collinear magnetic order, of which none was calculated, may be lower.", "r²SCAN can give a metal moments that are too large, or that the real one lacks, and can choose the wrong order."], "caution": "Some of these results are doubtful; see the notes after them.", "values": {"sites": {"Mn1": {"Vzz_1e21_V_per_m2": -3.1, "asymmetry": 0.02, "Vzz_axis": "along c", "isotope": "55Mn", "quadrupole_coupling_size_MHz": 24.7, "highest_NQR_line_MHz": 7.41}, "Mn2": {"Vzz_1e21_V_per_m2": -2.37, "asymmetry": 0.06, "Vzz_axis": "at right angles to c", "isotope": "55Mn", "quadrupole_coupling_size_MHz": 18.9, "highest_NQR_line_MHz": 5.66}, "Ru": {"Vzz_1e21_V_per_m2": 1.92, "asymmetry": 0.27, "isotope": "101Ru", "quadrupole_coupling_size_MHz": 21.4, "highest_NQR_line_MHz": 6.32}}}, "structure": {"cell": {"a": 4.79, "c": 7.741}, "sites": [["Mn", "2a", 0, 0, 0], ["Mn", "6h", 0.1737, 0.3474, 0.25], ["Ru", "4f", "1/3", "2/3", 0.5706]], "relaxed_in": "r²SCAN", "starting_structure": "a calculated one from the Open Quantum Materials Database"}, "ground_state": {"method": "r²SCAN", "program": "dft", "energy_above_hull_meV_per_atom": 222, "magnetic_order": "antiferromagnetic"}, "notes_on_the_results": {"notes": ["By Löwdin's projections, Mn1's d orbitals hold 5.70 electrons, and dxy + dx²−y² − (dxz + dyz)/2 − dz² is −0.08, with z along the axis of Vzz; Mn2's d orbitals hold 5.78 electrons, and dxy + dx²−y² − (dxz + dyz)/2 − dz² is −0.17, with z along the axis of Vzz. These counts move charge from anions to cations, so they compare only between sites with like neighbours, and to about 0.03 electron. A positive imbalance makes Vzz more positive, but uneven p orbitals, which aren't counted, often outweigh it.", "At Ru, a coarser mesh of k-points may change the gradient by up to a quarter, or by 0.04 × 10²¹ V/m² where it is small.", "The gradients are those of the magnetic state, whose order, uneven filling of the orbitals or slight distortion can give a site a gradient or an asymmetry that the structure's symmetry forbids. Where it makes a site's atoms differ, the largest is given. Vzz runs from −2.37 to +0.94 at Mn2. An NQR line leaves out the hyperfine field of that order, which would split it.", "The remaining notes are on the crystal's structure and ground state.", "In its magnetic order, a distortion strains the crystal by up to 0.9% and shifts atoms by up to 0.04 Å, which is averaged out in the structure that is given."]}, "run_times": {"this_property": ["r²SCAN single point with electric field gradients, 2 runs (24 atoms, spin-polarised): 57 s (300 k-points) and 2.1 min (600 k-points) on 16 vCPUs.", "r²SCAN single point (24 atoms, 300 k-points, spin-polarised): 2.1 min on 16 vCPUs (Intel Xeon).", "Together these used 82 vCPU-minutes."]}}